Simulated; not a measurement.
{"formula": "HgCo(SCN)4", "space_group": "I-4", "property": "Bader charges", "method": {"name": "r²SCAN, with Bader's analysis of the density", "program": "our DFT code", "known_error": "In our tests on over 100 crystals, our DFT code's and VASP's mean charges of an element differed by 0.01 e in the median, and by about 0.3 e at most, in perchlorates, where our DFT code's match a calculation with all the electrons."}, "notes": ["A Bader charge is not an oxidation state: in a salt it's usually smaller, and in an alloy it also counts how the atoms share the space.", "Our own script averages the atoms' charges, and gives any maximum of the density on a bond between two like atoms of a non-metal or metalloid to those atoms.", "The values leave out spin–orbit coupling.", "The remaining notes are on the crystal's structure and ground state.", "r²SCAN can choose the wrong magnetic order, or give one to a crystal that really has none."], "caution": "The crystal's structure or ground state is in some doubt; see the notes after the results.", "structure": {"cell": {"a": 11.1, "c": 4.589}, "sites": [["Hg", "2a", 0, 0, 0], ["Co", "2c", 0, 0.5, 0.25], ["C", "8g", 0.0742, 0.2777, 0.8883], ["N", "8g", 0.0451, 0.3632, 0.0183], ["S", "8g", 0.1179, 0.16, 0.7018]], "relaxed_in": "r²SCAN", "starting_structure": "a calculated one from the Materials Project"}, "values": {"mean_charges_e": {"Hg": 0.63, "Co": 1.43, "C": 0.59, "N": -1.41, "S": 0.3}, "mean_basin_volumes_Å3": {"Hg": 24.1, "Co": 11.5, "C": 11.6, "N": 20.1, "S": 29.5}}, "ground_state": {"method": "r²SCAN", "program": "our DFT code", "energy_above_hull_meV_per_atom": 293, "magnetic_order": "ferromagnetic", "kind_of_order_is_decided_in_this_method": false}, "notes_on_the_results": {"notes": ["The remaining notes are on the crystal's structure and ground state.", "The magnetic order is undecided, since the lowest states are too close to rank with confidence.", "The gap depends on the order: in r²SCAN and on the same k-points, another state, with opposed spins and no net moment, has a gap that is 0.13 eV wider.", "Without a U, the gap in r²SCAN of a compound with moments on an open d shell can be several times too narrow."]}, "run_times": {"this_property": ["Our DFT code, r²SCAN single point with Bader charges (14 atoms, 192 k-points, spin-polarised): 31 s on 16 vCPUs (AMD EPYC)."]}}